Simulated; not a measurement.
{"formula": "Cs2PtI2Br4", "space_group": "I4/mmm", "property": "orbital make-up of the electronic states", "method": {"name": "r²SCAN+rVV10, with Löwdin's projections of the states", "program": "our DFT code", "known_error": "In our tests on 61 crystals, our DFT code and VASP agreed within 0.05 eV on a centre and 1 point on a share nine times in ten, but another choice of orbitals often changes a share by 10 to 60% of itself, and typically moves a centre by 0.1 eV, or by 0.3 for an early metal's d and 0.7 for a metal's p."}, "notes": ["Our DFT code projects the states on free atoms' orbitals, made orthogonal by Löwdin's method, and our own script averages over energy, so counts and shares are approximate.", "A shell's centre is the mean energy of the middle 80% of its filled states, over all its element's atoms, and its marks are the means around their 10% and 90% points. Its count includes its share of the bonds, so a formally empty shell has one too.", "Energies are from the valence-band top, and states are counted down to −12 eV, or −17 for Cs 5p, I 5p and Br 4p. A shell may have gaps between its marks, so its centre is a mean and needn't be a level. Weight in a distant band can pull a mark far out, and the centre too.", "The shares of the highest filled and the lowest empty state are means over any states that are degenerate with them. Those within 0.3 eV can differ, since a flatter band nearby can outweigh that state.", "The rest of the states lies in shells that aren't named, such as most elements' outer s, or in no orbital, as between the atoms. Most metals' empty p shells aren't projected on, so their neighbours' counts and shares take in part of that weight.", "The empty d shell of Cs isn't projected on, so the other atoms' shares take in part of that weight.", "These states are calculated without spin–orbit coupling, which would split Br 4p, Cs 5p, I 5p and Pt 5d.", "The remaining notes are on the crystal's structure and ground state.", "With spin–orbit coupling a gap in r²SCAN+rVV10 is usually too narrow, so it needn't be nearer the real one than the gap without."], "caution": "The crystal's structure or ground state is in some doubt; see the notes after the results.", "structure": {"cell": {"a": 7.903, "c": 10.229}, "sites": [["Cs", "4d", 0, 0.5, 0.25], ["Pt", "2a", 0, 0, 0], ["I", "4e", 0, 0, 0.2627], ["Br", "8h", 0.2231, 0.2231, 0]], "relaxed_in": "r²SCAN+rVV10", "starting_structure": "a calculated one from the Alexandria database"}, "values": {"filled_shells": {"Cs 5p": {"electrons_per_atom": 6.0, "centre_eV": -7.04, "lower_mark_eV": -7.1, "upper_mark_eV": -6.9}, "Pt 5d": {"electrons_per_atom": 8.4, "centre_eV": -3.59, "lower_mark_eV": -4.9, "upper_mark_eV": -1.0}, "I 5p": {"electrons_per_atom": 5.3, "centre_eV": -1.3, "lower_mark_eV": -4.0, "upper_mark_eV": -0.3}, "Br 4p": {"electrons_per_atom": 5.4, "centre_eV": -2.02, "lower_mark_eV": -4.5, "upper_mark_eV": -0.7}}, "shares_within_0.3_eV_of_the_valence_band_top_percent": {"I 5p": 65, "Br 4p": 33, "Pt 5d": 1, "the rest": 1}, "shares_within_0.3_eV_of_the_conduction_band_bottom_percent": {"Pt 5d": 36, "I 5p": 32, "Br 4p": 26, "the rest": 7}, "shares_of_the_highest_filled_state_percent": {"I 5p": 64, "Br 4p": 35}, "shares_of_the_lowest_empty_state_percent": {"I 5p": 40, "Pt 5d": 37, "Br 4p": 16, "the rest": 7}}, "ground_state": {"method": "r²SCAN+rVV10", "program": "our DFT code", "energy_above_hull_meV_per_atom": 5, "magnetic_order": "none"}, "notes_on_the_results": {"notes": ["The highest energy at which Cs 5p holds most of the states is −6.93 eV, and the next band begins 1.50 eV above that.", "The remaining notes are on the crystal's structure and ground state.", "In our tests on compounds of Rh, Ir, Pd, Pt or Au with oxygen or a halogen, so narrow a gap in r²SCAN+rVV10 was typically 45 to 65% narrower than HSE06's, which may itself be too wide."]}, "run_times": {"this_property": ["Our DFT code, r²SCAN+rVV10 single point with density of states (9 atoms, 6×6×6 k-mesh, 10×10×10 k-mesh for the density of states): 15 s on 16 vCPUs (AMD EPYC)."]}}